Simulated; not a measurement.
{"formula": "GaAl2", "space_group": "Pnma", "property": "Bader charges", "method": {"name": "r²SCAN, with Bader's analysis of the density", "program": "our DFT code", "known_error": "In our tests on over 100 crystals, our DFT code's and VASP's mean charges of an element differed by 0.01 e in the median, and by about 0.3 e at most, in perchlorates, where our DFT code's match a calculation with all the electrons."}, "notes": ["A Bader charge is not an oxidation state: in a salt it's usually smaller, and in an alloy it also counts how the atoms share the space.", "Our own script averages the atoms' charges, and gives any maximum of the density on a bond between two like atoms of a non-metal or metalloid to those atoms.", "Electrons between the atoms, as in an electride, count as an atom's unless the density has a maximum there."], "structure": {"cell": {"a": 5.765, "b": 3.914, "c": 8.65}, "sites": [["Ga", "4c", 0.13, 0.25, 0.0893], ["Al", "4c", 0.12, 0.25, 0.7497], ["Al", "4c", 0.1306, 0.25, 0.4203]], "relaxed_in": "r²SCAN", "starting_structure": "a calculated one from the Alexandria database"}, "values": {"mean_charges_e": {"Ga": -0.72, "Al": 0.36}, "mean_basin_volumes_Å3": {"Ga": 19.5, "Al": 14.6}}, "ground_state": {"method": "r²SCAN", "program": "our DFT code", "energy_above_hull_meV_per_atom": 66, "magnetic_order": "none"}, "run_times": {"this_property": ["Our DFT code, r²SCAN single point with Bader charges (12 atoms, 432 k-points): 21 s on 4 vCPUs (AMD EPYC)."]}}